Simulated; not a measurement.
{"formula": "Ba4InNb3O12", "space_group": "Im-3m", "property": "magnetic moments under pressure", "method": {"name": "r²SCAN, from cells of slightly less and more volume with the shape and atoms relaxed, at 0 K", "program": "dft", "known_error": "In our tests of r²SCAN on three strongly magnetic metals, the net moment's fall with pressure was within 12% of the measured one in two of them, but three times too small in YFe₂, and in 29 crystals whose d ln m/d ln V was 1 or more, another meta-GGA found no magnetic order in half, and typically differed by a factor of two in the rest."}, "notes": ["The remaining notes are on the crystal's structure and ground state.", "Without a U, r²SCAN can turn an insulating oxide or halide with moments into a metal.", "r²SCAN can give a metal moments that are too large, or that the real one lacks, and can choose the wrong order."], "caution": "Some of these results are doubtful; see the notes after them.", "values": {"log_moment_slope_with_log_volume": 0.14, "hydrostatic_bulk_modulus_GPa": 168}, "structure": {"cell": {"a": 8.266}, "sites": [["Ba", "8c", 0.25, 0.25, 0.25], ["In", "2a", 0, 0, 0], ["Nb", "6b", 0, 0.5, 0.5], ["O", "12d", 0.25, 0, 0.5], ["O", "12e", 0.2597, 0, 0]], "relaxed_in": "r²SCAN", "starting_structure": "a calculated one from the Alexandria database"}, "ground_state": {"method": "r²SCAN", "program": "dft", "energy_above_hull_meV_per_atom": 67, "magnetic_order": "ferromagnetic"}, "notes_on_the_results": {"notes": ["With 2% less and more volume (steps of 0.02 in ln V), and the shape and atoms relaxed, in the same magnetic order, the pressure changes by +3.52 and −3.21 GPa, which is a bulk modulus of 168 GPa.", "The integral of the spin density's size, which is 0.11 μB per atom, changes by −0.27% when squeezed and by +0.27% when stretched, so d ln m/d ln V is 0.14. The net moment doesn't change.", "Its elastic constants didn't settle whether the structure is mechanically stable, and these results are for it with its symmetry kept.", "The remaining notes are on the crystal's structure and ground state.", "The Nb ions lie on a symmetry axis and, by a rough count from the net moment, may have their d level partly filled, and no run started from a Jahn–Teller distortion that alternates from ion to ion. So r²SCAN could have missed a gap that needs such a distortion, or an order of the orbitals or charges.", "The ground state's Fermi level lies about 0.6 eV above a gap of about 2.9 eV, with 2 electrons between them for every 20 atoms."]}, "run_times": {"this_property": ["r²SCAN relaxation in a fixed cell, 3 runs (20 atoms, 7×7×7 k-mesh, spin-polarised): from 8 s (1 step) to 22 s (3 steps) on 16 vCPUs (AMD EPYC), summing to 52 s."]}}